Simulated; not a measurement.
{"fragment": "MoF5", "formula": "MoF5", "covered_by": "F*, 12 in the cell, or 9.7 a nm²", "face": "tetragonal MoSi₂(112)", "about": "Part of a network of reactions for the thermal atomic layer deposition of MoSi2 on itself. The slab was cut from the crystal at rev-vdW-DF2's lattice (a = 3.215, c = 7.867 Å), and is 8.3 Å thick, with its lowest 57% of atoms held and Si outermost. In rev-vdW-DF2 it had the lowest surface energy of 19 endings of 9 low-index faces that aren't polar, each in its smallest cell, at chemical potentials midway between those of the film's equilibria with its two neighbouring solids. In rev-vdW-DF2's tests of this slab with Cl, CO and an adatom, a finer k-mesh than the energies' moved an energy of adsorption by up to 0.02 eV (1.8%), a wider cell (where the site was the same) by 0.03 eV (2.3%), and more held layers by 0.09 eV (7.4%), where the percentages are of those energies' mean size. Its outer atoms shift off their symmetric places, in patterns that lie within 0.02 eV a cell of one another. The film is taken to be this form of the crystal, though it may grow in another, or be amorphous.", "method": "Plane-wave PAW DFT in our DFT code. rev-vdW-DF2 made the structures and vibrations, from starts that learned potentials proposed, and r²SCAN+rVV10, optB88-vdW and RPBE are single points on those structures. optB88-vdW is close kin to rev-vdW-DF2, so their agreement shows little. RPBE has no dispersion, so it binds large fragments too weakly, to the slab and to each other. A star marks what is adsorbed. Energies are electronic, with no zero-point energy unless they say so. PET-MAD ran with D3 dispersion. The slab is Mo24Si60, with its lowest 48 atoms held, in a cell of 1.24 nm² by 27.5 Å, with a dipole correction. Its k-mesh is 2×2 shifted for structures and 3×3 for energies, which are extrapolated from a Gaussian smearing of 0.2 eV. Each energy had a search for lower electronic states. rev-vdW-DF2's also tested for a magnet, and the other methods have spin only where it found one. In a bond or a structure the slab's atoms are marked (s) and the layer's (l), and z is from the slab's highest atom under the layer alone. Atoms count as bonded within 1.22 times the sum of their covalent radii plus 0.1 Å, and hollows of different stacking aren't told apart. Wavenumbers are with the slab held still, so by the reduced mass the stretch of a bond to one of its atoms is too low, by up to about half where that atom is much the lighter. The layer is held still too, so the stretch of a heavy atom's bond to one of its light atoms can be several times too low. The layer's copies are spectators, and whatever the equation names is added to them. Every structure has that same count, which stay whole on the slab but are arranged anew, and its energy is taken against the layer alone, as its own search arranged it, which needn't be the lowest way. What is added can squeeze the spectators into the rest of a small cell, which can cost more than on a wide face at this coverage. Only a metal atom that is added, bare or in a complex, may bond to spectators, and not if one of its ligands is their like. Any other bond to one counts as another species, and so as another step. Whether such a layer would form, or last at a process's temperature, isn't tested here.", "the_layer_alone_in_rev-vdW-DF2": {"copies_by_their_bonds": {"F to 1 Si": 8, "F to 1 Mo and 1 Si": 3, "F to 2 Si": 1}, "it_rebuilds_the_face": "It moves atoms of the slab by up to about 1.6 Å."}, "known_errors": ["Against 9 binding energies of H, O and small molecules on Ru, Rh and Ir, derived from measurements, the mean absolute error was 0.33 eV (29% of the mean size) in rev-vdW-DF2, 0.49 (43%) in r²SCAN+rVV10, 0.33 (29%) in optB88-vdW and 0.29 (25%) in RPBE. In rev-vdW-DF2, all of them were too strong. RPBE's error is mostly that of NH₃ and two alkanes, which it binds too weakly or not at all. In rev-vdW-DF2, 7 differences between them of over 0.2 eV (0.61 on average) were 25% off, and 100% had the right sign. So rev-vdW-DF2 missed our pass mark (0.2 eV and 25%, with differences under 50% off and 85% right in sign). Trends between faces are barely tested. No measured case had a halogen, a precursor or a large ligand, or was on Mo or a compound.", "In all 26 whole reactions that were checked against tabulated enthalpies (of metal halides, carbonyls and RuO₄), all four methods put the way from the gaseous precursor to the film too far uphill, by a mean 1.6 to 1.9 eV a molecule (47% to 57% of the mean size). Their spread doesn't show this error, and how it's shared among the steps is unknown.", "That check is of clean faces. Among spectators only two values were checked, water's binding among O on Ru and CO's barrier to burning among O on Rh (with 0.44 of a layer, against the measured 0.5), and the mean absolute error was 0.18 eV (20% of the mean size) in rev-vdW-DF2, 0.33 (37%) in r²SCAN+rVV10, 0.18 (21%) in optB88-vdW and 0.27 (30%) in RPBE. These are too few for a pass.", "A lower arrangement may exist. A fragment that is no step's reactant has seldom had such a start.", "Of 161 random states and tops on covered faces, a search twice as long from another seed found one lower by over 0.1 eV for 29 (18%), by 1.12 eV at most, and only a higher one for 25. It found one for 1 of the 2 that had none.", "In 14 random cases with no spin in the narrower cells, VASP's r²SCAN+rVV10 gave the saddles' heights over their two ends within 0.008 eV of this program's on average (1.0% of their mean size), and 0.04 eV at worst."], "search": "The learned potential PET-MAD relaxed 56 starts, and then 32 changes to the lowest. The starts brought the free molecule down onto the layer or into a hole in it, or took its poses from the clean face, so a lower form may lie behind a barrier. Some were set aside, as it bonded to a spectator (21 starts); it broke up (5 starts); one of the slab's atoms left its site (2 starts). Another learned potential relaxed the lowest again. DFT relaxed 5 of the proposed structures.", "reaction": "MoF5(g) → MoF5*", "its_energy_eV": {"covered": {"rev-vdW-DF2": -0.61, "r²SCAN+rVV10": -1.15, "optB88-vdW": -0.89, "RPBE": 1.27, "range": "2.42 eV, 247% of their mean size (0.54 eV without RPBE)", "signs": "differ, but only by RPBE's"}, "clean": {"rev-vdW-DF2": -2.75, "r²SCAN+rVV10": -3.41, "optB88-vdW": -2.87, "RPBE": -1.73}}, "rise_from_the_clean_face_eV": {"rev-vdW-DF2": 2.14, "r²SCAN+rVV10": 2.26, "optB88-vdW": 1.99, "RPBE": 3.0, "range": "1.01 eV, 43% of their mean size (0.27 eV without RPBE)", "signs": "agree"}, "in_rev-vdW-DF2": {"bonded": "Mo to 1 Mo and 4 Si; F to 1 Si (×4)", "bonded_on_the_clean_face": "Mo to 1 Mo and 2 Si; F to 1 Si (×3)", "bonds_to_the_slab_Å": {"Mo1–Mo(s)": [2.58], "Mo1–Si(s)": [2.79, 2.79, 2.83, 3.03], "F2–Si(s)": [1.81], "F3–Si(s)": [1.75], "F5–Si(s)": [1.78], "F6–Si(s)": [1.72]}, "own_bonds_Å": {"Mo1–F2": 2.15, "Mo1–F3": 2.12, "Mo1–F4": 1.88, "Mo1–F5": 2.13, "Mo1–F6": 2.19}, "bader_charge_e": -2.07, "bader_charges_e": {"Mo1": 1.67, "F2": -0.81, "F3": -0.79, "F4": -0.55, "F5": -0.79, "F6": -0.81}, "work_function_eV": {"the_layer_alone": 6.27, "with_it": 6.3}, "moment_of_the_cell_μB": 0.56, "to_the_nearest_spectators_Å": ["F5–F(l) 2.70", "F3–F(l) 2.89", "F5–F(l) 2.99"], "structure_Å": "Mo1 0.00 0.00 0.43; F2 1.62 -1.40 0.44; F3 1.61 1.35 0.69; F4 0.00 -0.32 2.28; F5 -1.54 1.46 0.60; F6 -1.47 -1.61 0.60; Mo(s) -0.05 -0.05 -2.16; Si(s) 2.28 -1.11 -1.22; Si(s) -1.17 2.08 -1.03; Si(s) 2.12 1.23 -0.99; Si(s) -1.26 -2.00 -1.07; F(l) -3.72 -0.04 0.10; F(l) 4.48 1.15 0.51; F(l) -4.26 2.35 -0.28"}, "doubts": ["Some of these results are doubtful; see the notes after them."], "notes_on_the_results": {"doubts": ["MoF5*, with the layer, moves an atom of the slab by about 1.25 Å, so it doesn't simply lie on the face as that was cut.", "In rev-vdW-DF2 1 of 5 starts of MoF5* didn't stay as they were. The lowest of those bonded to a spectator, or changed or pushed off one, 0.11 eV above the given state.", "On PET-MAD 8 of 56 starts of MoF5* broke up, so it may split where it reaches the slab, as most of those starts put it in a ready hole in the layer. Its state is only the lowest that stayed whole."]}, "run_times": ["a search for a fragment's layers with the learned potential PET-MAD (113 atoms): 2,383 s on 16 vCPUs (AMD EPYC).", "anneals by molecular dynamics, and relaxations with a learned potential, and not DFT (96 atoms): 78 s on one shared H100.", "relaxations with a learned potential, and not DFT, 2 runs (96 to 102 atoms): 2 to 3 s each on one shared H100.", "rev-vdW-DF2 relaxation of a slab in our DFT code, 10 runs (96 to 102 atoms): 76 to 905 s each on 16 vCPUs (AMD EPYC, Intel Xeon).", "rev-vdW-DF2 single point on a slab in our DFT code, with a search for lower electronic states, 3 runs (96 atoms): 28 to 332 s each on 16 vCPUs (AMD EPYC, Intel Xeon).", "a search for a fragment's poses with the learned potential PET-MAD (90 atoms): 601 s on 16 vCPUs (AMD EPYC).", "a search for a fragment's poses among spectators with the learned potential PET-MAD (102 atoms): 859 s on 16 vCPUs (AMD EPYC).", "r²SCAN+rVV10 single point on a slab in our DFT code, with a search for lower electronic states (96 atoms): 170 s on 16 vCPUs (Intel Xeon).", "optB88-vdW single point on a slab in our DFT code, with a search for lower electronic states (96 atoms): 48 s on 16 vCPUs (AMD EPYC).", "RPBE single point on a slab in our DFT code, with a search for lower electronic states (96 atoms): 37 s on 16 vCPUs (AMD EPYC).", "rev-vdW-DF2 single point on a slab in our DFT code, with a search for lower electronic states, 3 runs (102 atoms): 492 to 619 s each on 32 vCPUs (Intel Xeon).", "rev-vdW-DF2 force constants of an adsorbate by finite differences in our DFT code (102 atoms): 871 s on 16 vCPUs (AMD EPYC).", "r²SCAN+rVV10 single point on a slab in our DFT code, with a search for lower electronic states, 2 runs (102 atoms): 589 to 1,863 s each on 32 vCPUs (Intel Xeon).", "optB88-vdW single point on a slab in our DFT code, with a search for lower electronic states, 2 runs (102 atoms): 381 to 461 s each on 32 vCPUs (Intel Xeon).", "RPBE single point on a slab in our DFT code, with a search for lower electronic states, 2 runs (102 atoms): 380 to 443 s each on 32 vCPUs (Intel Xeon).", "rev-vdW-DF2 relaxation with a molecule's height held in our DFT code, with the learned potential PET-MAD choosing the steps (102 atoms): 608 s on 16 vCPUs (AMD EPYC)."]}